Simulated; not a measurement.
{"formula": "CdGaAsS", "space_group": "R3m", "property": "a calculation that gave no result", "of": {"calculation": "a switching path"}, "method": {"name": "a switching path, for the crystal as relaxed in r²SCAN", "program": "The DFT code for the ground state"}, "structure": {"cell": {"a": 4.05, "c": 20.212}, "sites": [["Cd", "3a", 0, 0, 0], ["Ga", "3a", 0, 0, 0.4996], ["As", "3a", 0, 0, 0.8709], ["S", "3a", 0, 0, 0.3844]], "relaxed_in": "r²SCAN", "starting_structure": "a calculated one, made by putting other elements into a structure from the Materials Project or the Crystallography Open Database and relaxing it with the learned potential PET-OMat"}, "ground_state": {"method": "r²SCAN", "program": "dft", "energy_above_hull_meV_per_atom": 12, "magnetic_order": "none"}, "notes_on_the_results": {"notes": ["The polarisation would be the change from a reference, a non-polar structure halfway to the reversed crystal, and each one that DFT was given couldn't be relaxed, or changed too far as it relaxed. The search found only far references, which take a large shear, or a shift of over 1.2 Å for some atom or 0.56 Å as a root mean square. A real crystal may well not switch by so long a route.", "The remaining notes are on the crystal's structure and ground state.", "At its size, the gap in r²SCAN is typically 20 to 40% too narrow, by our tests, and can be under half the real one."]}, "run_times": {"this_calculation": ["r²SCAN relaxation, 2 runs (4 atoms): 14 s (490 k-points, 5 steps) and 27 s (196 k-points, 14 steps) on 4 vCPUs (AMD EPYC).", "r²SCAN relaxation (4 atoms, 2,592 k-points, 5 steps): 15 s on 16 vCPUs (AMD EPYC).", "Together these used 6.7 vCPU-minutes."]}}